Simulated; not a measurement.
{"formula": "Ti3O5(OH)2", "space_group": "C2/m", "property": "one free layer's structure and bands, and the energy to peel it off the crystal", "method": {"name": "r²SCAN+rVV10, with HSE06 for the gap that is marked so", "program": "dft", "known_error": "In our tests its exfoliation energies lay within the wide scatter of measurements for three crystals and 35% under the one measurement for a fourth, the gaps of 11 monolayers were on average a fifth narrower than tunnelling spectra give on a substrate (which itself narrows them), and the ionisation energies of three dichalcogenides were within 0.15 eV of the usual values on a substrate, so that with the narrow gaps their affinities came out 0.4 to 0.6 eV too large, while wide-gap BN's ionisation energy was 1.5 eV too small. Those tests were all without HSE06."}, "notes": ["The layers touch through hydrogen atoms and may be held by hydrogen bonds, which hold none of the crystals in our tests.", "X lies along the layer's a, and Y along its b.", "Here k is in the reciprocal vectors of the layer's cell.", "The layer's values leave out spin–orbit coupling.", "The shortest contact between the crystal's layers is O–H.", "The layer was relaxed with about 14 Å of vacuum between its images, keeping its symmetry, and wasn't tested for distortions or unstable vibrations. Its cell is converged to about 0.3% by its stress, with any steps made between relaxations in fixed cells.", "The space group and the ground state are the bulk crystal's, as are the sizes of the errors in the later notes, though their warnings about the method hold for the layer too.", "The remaining notes are on the crystal's structure and ground state.", "In a wide-gap oxide of Ti, V, Nb, Ta, Mo or W, the gap in r²SCAN+rVV10 is typically 0 to 15% below the measured edge of absorption, by our tests."], "caution": "Some of these results are doubtful; see the notes after them.", "values": {"exfoliation_energy_meV_per_Å2": 28.3, "exfoliation_energy_meV_per_atom": 41, "exfoliation_energy_without_relaxing_the_layer_meV_per_Å2": 40.3, "exfoliation_energy_from_a_better_stacking_meV_per_Å2": 28.8, "layer_band_gap_eV": 3.52, "layer_gap_is_direct": false, "layer_least_direct_gap_eV": 3.65, "layer_valence_top_at": "a point near k = (0.37, 0.17)", "layer_conduction_bottom_at": "Y", "layer_band_gap_hse06_eV": 4.73, "layer_ionisation_energy_eV": 6.33, "layer_electron_affinity_eV": 2.81, "layer_magnetic_order": "none", "layer_thickness_between_outermost_nuclei_Å": 9.13, "layer_strain_when_freed_percent": {"least": -0.6, "greatest": 0.2}, "layer_spacing_in_the_crystal_Å": 7.81, "shortest_contact_between_layers_Å": 1.75}, "structure": {"free_layer": {"layer_group_in_its_standard_setting": "p2_1/m11", "cell": {"a": 3.731, "b": 9.354, "gamma": 90.0}, "columns": ["element", "x", "y", "height_Å"], "atoms": [["Ti", 0.25, 0.6197, -1.988], ["Ti", 0.25, 0.9678, -1.197], ["Ti", 0.25, 0.2784, -0.324], ["Ti", 0.75, 0.7217, 0.324], ["Ti", 0.75, 0.0322, 1.197], ["Ti", 0.75, 0.3803, 1.988], ["O", 0.25, 0.5687, -3.731], ["O", 0.25, 0.8416, -2.702], ["O", 0.25, 0.1435, -1.781], ["O", 0.75, 0.6478, -1.56], ["O", 0.25, 0.4404, -1.208], ["O", 0.75, 0.9446, -0.696], ["O", 0.25, 0.7505, -0.208], ["O", 0.75, 0.2495, 0.208], ["O", 0.25, 0.0554, 0.696], ["O", 0.75, 0.5596, 1.208], ["O", 0.25, 0.3522, 1.56], ["O", 0.75, 0.8565, 1.781], ["O", 0.75, 0.1584, 2.702], ["O", 0.75, 0.4313, 3.731], ["H", 0.25, 0.6188, -4.565], ["H", 0.25, 0.8714, -3.618], ["H", 0.75, 0.1286, 3.618], ["H", 0.75, 0.3812, 4.565]], "relaxed_in": "r²SCAN+rVV10"}, "bulk_crystal": {"cell": {"a": 15.793, "b": 3.724, "c": 9.412, "beta": 98.29}, "sites": [["Ti", "4i", 0.1229, 0, 0.349], ["Ti", "4i", 0.1736, 0, 0.0172], ["Ti", "4i", 0.2286, 0, 0.7162], ["O", "4i", 0.0131, 0, 0.3581], ["O", "4i", 0.0779, 0, 0.1165], ["O", "4i", 0.133, 0, 0.8322], ["O", "4i", 0.1695, 0, 0.545], ["O", "4i", 0.2393, 0, 0.244], ["O", "4i", 0.2936, 0, 0.9545], ["O", "4i", 0.3467, 0, 0.6699], ["H", "4i", 0.0163, 0, 0.104], ["H", "4i", 0.044, 0, 0.6983]], "relaxed_in": "r²SCAN+rVV10", "starting_structure": "a calculated one from the Materials Project"}}, "ground_state": {"method": "r²SCAN+rVV10", "program": "dft", "energy_above_hull_meV_per_atom": 89, "magnetic_order": "none"}, "notes_on_the_results": {"notes": ["By an estimate from runs of rigid layers, whose atoms were then relaxed, the crystal would gain 0.5 meV/Å² by sliding its layers to another stacking.", "Where the edges lie is less sure than the gap, since other valleys may come close.", "In HSE06, by the DFT code, at the same positions and without spin–orbit coupling, the layer's gap is 4.73 eV, indirect by 0.13 eV. The crystal's gap in HSE06 is 4.78 eV.", "The remaining notes are on the crystal's structure and ground state.", "Another structure of this formula, one from the Materials Project in space group Cm, lies 38 meV per atom below the crystal."]}, "run_times": {"this_property": ["r²SCAN+rVV10 single point, 14 runs (24 atoms): from 7 s to 12 s (both of those: 72 k-points) on 16 vCPUs (AMD EPYC), summing to 2.1 min.", "r²SCAN+rVV10 relaxation in a fixed cell, 6 runs (24 atoms): from 19 s (72 k-points, 8 steps) to 27 s (18 k-points, cell with vacuum, 10 steps) on 16 vCPUs (AMD EPYC), summing to 2.2 min.", "r²SCAN+rVV10 single point with band energies, 2 runs (24 atoms, 18 k-points, cell with vacuum): 18 s (bands at 29 k-points) and 21 s (bands at 51 k-points) on 16 vCPUs (AMD EPYC).", "HSE06 single point with band energies (24 atoms, 10 k-points, bands at 2 k-points, cell with vacuum): 29 s on 32 vCPUs (AMD EPYC).", "HSE06 single point with band energies (24 atoms, 25 k-points, bands at 7 k-points): 35 s on 16 vCPUs (AMD EPYC).", "Together these used 1.7 vCPU-hours."]}}